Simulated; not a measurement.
{"formula": "Th2OsPt3Si4", "space_group": "P-4m2", "property": "electric field gradients and quadrupole couplings", "method": {"name": "r²SCAN", "program": "dft", "known_error": "These runs use's own PAW data, which differ from the ground state's."}, "notes": ["The gradients are for atoms at rest. Vzz is the tensor's principal value of largest size. A coupling is the size of eQVzz/h, for the isotope's tabulated quadrupole moment Q (Stone, IAEA, INDC(NDS)-0833, 2021). A site's number counts its element's sites in the structure's order.", "Spin–orbit coupling is left out, which can move the gradients at and beside Th, Os and Pt. In our tests it moved some heavy elements' by next to nothing, and Bi's in Bi₂Se₃ by over half."], "caution": "Some of these results are doubtful; see the notes after them.", "structure": {"cell": {"a": 4.2, "c": 9.999}, "sites": [["Th", "2g", 0, 0.5, 0.2486], ["Os", "1a", 0, 0, 0], ["Pt", "1b", 0.5, 0.5, 0], ["Pt", "2g", 0, 0.5, 0.6219], ["Si", "1c", 0.5, 0.5, 0.5], ["Si", "1d", 0, 0, 0.5], ["Si", "2g", 0, 0.5, 0.869]], "relaxed_in": "r²SCAN", "starting_structure": "a calculated one from the Alexandria database"}, "values": {"sites": {"Th": {"Vzz_1e21_V_per_m2": 12.1, "asymmetry": 0.4, "isotope": "229Th", "quadrupole_coupling_size_MHz": 911, "highest_NQR_line_MHz": 265}, "Os": {"Vzz_1e21_V_per_m2": -30.9, "asymmetry": 0.0, "Vzz_axis": "along c", "isotope": "189Os", "quadrupole_coupling_size_MHz": 643, "highest_NQR_line_MHz": 321}, "Pt1": {"Vzz_1e21_V_per_m2": -17.8, "asymmetry": 0.0}, "Pt2": {"Vzz_1e21_V_per_m2": 2.57, "asymmetry": 0.57}, "Si1": {"Vzz_1e21_V_per_m2": -2.8, "asymmetry": 0.0}, "Si2": {"Vzz_1e21_V_per_m2": -2.93, "asymmetry": 0.0}, "Si3": {"Vzz_1e21_V_per_m2": 1.42, "asymmetry": 0.81}}}, "ground_state": {"method": "r²SCAN", "program": "dft", "energy_above_hull_meV_per_atom": 0, "magnetic_order": "none"}, "notes_on_the_results": {"notes": ["By Löwdin's projections in the DFT code, Os's d orbitals hold 7.16 electrons, and dxy + dx²−y² − (dxz + dyz)/2 − dz² is −0.16, with z along the axis of Vzz. These counts move charge from anions to cations, so they compare only between sites with like neighbours, and to about 0.03 electron. A positive imbalance makes Vzz more positive, but uneven p orbitals, which aren't counted, often outweigh it.", "The gradient at Pt1 and Pt2 is what is left of large parts that cancel.", "At Th, Pt1, Pt2, Si1, Si2 and Si3, a coarser mesh of k-points may change the gradient by up to a quarter, or by 0.04 × 10²¹ V/m² where it is small.", "We haven't compared a gradient at Th, Os, Pt1 and Pt2 with measurement, so the known error doesn't cover it.", "Where the asymmetry is near 1, Vzz's sign and axis say little."]}, "run_times": {"this_property": ["r²SCAN single point with electric field gradients (10 atoms, 2,250 k-points): 3.1 min on 4 vCPUs (Intel Xeon).", "r²SCAN single point with electric field gradients on a coarser k-mesh as a check (10 atoms, 1,024 k-points): 89 s on 4 vCPUs (Intel Xeon).", "r²SCAN single point (10 atoms, 486 k-points): 55 s on 4 vCPUs (Intel Xeon).", "Together these used 22 vCPU-minutes."]}}